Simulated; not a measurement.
{"formula": "BaV3O8", "space_group": "P2_1/m", "property": "vacancy", "of": {"defect": "V vacancy", "charge": 0}, "method": {"name": "r²SCAN+U (U = 1 eV on V) supercell, relaxed in a fixed cell", "program": "dft"}, "notes": ["Those differ slightly, which adds to the error of any difference between the runs, and can by itself fail a check.", "Only the neutral defect was calculated, though in a crystal with a gap a charged one may cost less.", "An element's sites are numbered in the order in which the structure lists them.", "The remaining notes are on the crystal's structure and ground state.", "r²SCAN+U can choose the wrong magnetic order, or give one to a crystal that really has none.", "A U can give moments to a compound with one d electron that really has none, as it does the metal SrVO₃, and VO₂, whose ions really pair."], "values": {"formation_energy_with_its_atom_put_in_its_element_eV": null, "element_as": null, "change_of_net_moment_muB": null}, "structure": {"cell": {"a": 7.436, "b": 5.542, "c": 8.218, "beta": 107.18}, "sites": [["Ba", "2e", 0.2142, 0.25, 0.4021], ["V", "2e", 0.0716, 0.25, 0.8645], ["V", "2e", 0.5844, 0.25, 0.8175], ["V", "2e", 0.7054, 0.25, 0.2807], ["O", "2e", 0.1687, 0.25, 0.0698], ["O", "2e", 0.5669, 0.25, 0.0114], ["O", "2e", 0.8191, 0.25, 0.813], ["O", "2e", 0.827, 0.25, 0.4833], ["O", "4f", 0.1335, 0.5021, 0.7742], ["O", "4f", 0.4766, 0.003, 0.6995]], "relaxed_in": "r²SCAN+U (U = 1 eV on V)", "starting_structure": "a calculated one from the Materials Project"}, "ground_state": {"method": "r²SCAN+U", "program": "dft", "energy_above_hull_meV_per_atom": 0, "magnetic_order": "antiferromagnetic"}, "notes_on_the_results": {"notes": ["Its energy isn't settled. Of the 55 atoms over 5.2 Å away, it moves 2 by more than the 0.5 Å that is allowed. The largest such move is O's 1.38 Å, so the supercell may be too small for it, or the crystal unstable. In a supercell of 96 atoms that repeats every 9.9 Å, the calculation gave 8.67 eV for the vacancy on V2, against V's fitted energy. The cell's net moment changed by 3.00 μB. A lone vacancy's energy in this crystal may be very different, so nothing here counts as a value. A learned potential (PET-OMat) gave DFT its first guess. Three further starting structures for DFT, on one of the sites, had a new bond or two between the vacancy's anions. Those gave no clearly lower form."]}, "run_times": {"this_property": ["The learned potential PET-OMat, relaxations of a supercell with a vacancy (95 atoms, 3 defect positions): 5.9 min on 16 vCPUs (AMD EPYC).", "r²SCAN+U relaxation in a fixed cell, 13 runs (4 k-points, spin-polarised): from 2.0 min (95 atoms, 10 steps) to 9.4 min (95 atoms, 25 steps) on 16 vCPUs (AMD EPYC), summing to 57 min.", "r²SCAN+U relaxation in a fixed cell, with its SCF unconverged, 2 runs (95 atoms, 4 k-points, spin-polarised): 8.7 to 8.9 min each on 16 vCPUs (AMD EPYC).", "r²SCAN+U single point, 4 runs (spin-polarised): from 14 s (48 atoms, 8 k-points) to 6.0 min (95 atoms, 16 k-points) on 16 vCPUs, summing to 9.0 min.", "r²SCAN+U relaxation in a fixed cell (95 atoms, 4 k-points, spin-polarised, 26 steps): 38 min on 16 vCPUs (AMD EPYC).", "Together these used 34 vCPU-hours.", "Its runs, timed or not, include those on the perfect crystal, but not any shared ones behind its element's energy."]}}